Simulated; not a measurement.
{"formula": "Na3Ce3GeS8", "space_group": "R-3m", "property": "band gap", "method": {"name": "HSE06, without phonons or spin–orbit coupling", "program": "dft", "known_error": "In our tests HSE06 left no gap in two magnets that are measured to have one of about 1 eV or more."}, "notes": ["The calculation keeps the crystal's symmetry, so it could miss a gap that needs orbitals or charges to order, or atoms to pair.", "The remaining notes are on the crystal's structure and ground state.", "r²SCAN leaves the 4f electron of trivalent Ce at the Fermi level, which can make an insulator a metal. A partly filled 4f shell has several states in r²SCAN, and a calculation can end in one that is up to 0.1 eV per atom above the lowest.", "r²SCAN+rVV10 can give a metal moments that are too large, or that the real one lacks, and can choose the wrong order."], "caution": "Some of these results are doubtful; see the notes after them.", "values": {"band_gap_eV": 0.0, "sizes_of_the_largest_moments_within_atomic_spheres_μB": {"Ce": 0.76}}, "structure": {"cell": {"a": 8.084, "c": 19.324}, "sites": [["Na", "9d", 0.5, 0, 0.5], ["Ce", "9e", 0.5, 0, 0], ["Ge", "3a", 0, 0, 0], ["S", "6c", 0, 0, 0.2534], ["S", "18h", 0.1637, 0.8363, 0.0732]], "relaxed_in": "r²SCAN+rVV10", "starting_structure": "a calculated one from the Alexandria database"}, "ground_state": {"method": "r²SCAN+rVV10", "program": "dft", "energy_above_hull_meV_per_atom": 104, "band_gap_eV": 0.0, "magnetic_order": "ferromagnetic", "kind_of_order_is_decided_in_this_method": false}, "notes_on_the_results": {"notes": ["Neither spin has a gap at the Fermi level in HSE06.", "HSE06's state is the lower of two that were found with the d or f orbitals filled differently, by 11 meV per atom.", "HSE06's run for the gap ends with other moments than the ground state's: the net moment per formula unit goes from 1.01 to 2.44 μB.", "The remaining notes are on the crystal's structure and ground state.", "The magnetic order is undecided, since the lowest states are too close to rank with confidence.", "The ground state's Fermi level lies less than 0.1 eV below a gap of about 0.3 eV, with 2 holes between them for every 15 atoms."]}, "run_times": {"this_property": ["HSE06 single point with band energies (15 atoms, 50 k-points, bands at 5 k-points, spin-polarised): 21 min on 16 vCPUs (Intel Xeon).", "HSE06 single point with band energies (15 atoms, 50 k-points, bands at 5 k-points, spin-polarised): 8.6 min on 32 vCPUs (Intel Xeon).", "PBEsol+U single point, 2 runs (15 atoms, 9 k-points, spin-polarised): 8 to 59 s each on 4 vCPUs (AMD EPYC).", "PBEsol+U search for the lowest filling of the orbitals (15 atoms, 9 k-points, spin-polarised, light settings): 25 s on 4 vCPUs (AMD EPYC).", "Together these used 10 vCPU-hours."]}}